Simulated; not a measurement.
{"formula": "C12H16Cu3N16O2", "space_group": "C2/m", "property": "Bader charges", "method": {"name": "r²SCAN+rVV10, with Bader's analysis of the density", "program": "our DFT code", "known_error": "In our tests on over 100 crystals, our DFT code's and VASP's mean charges of an element differed by 0.01 e in the median, and by about 0.3 e at most, in perchlorates, where our DFT code's match a calculation with all the electrons."}, "notes": ["Sites are numbered by element in the order of the structure's list, and are given only where an element's atoms differ by 0.05 e or more.", "A Bader charge is not an oxidation state: in a salt it's usually smaller, and in an alloy it also counts how the atoms share the space.", "Our own script averages the atoms' charges, and gives any maximum of the density on a bond between two like atoms of a non-metal or metalloid to those atoms.", "The remaining notes are on the crystal's structure and ground state.", "Without a U, the gap in r²SCAN+rVV10 of a compound with moments on an open d shell can be several times too narrow.", "r²SCAN+rVV10 can choose the wrong magnetic order, or give one to a crystal that really has none."], "values": {"mean_charges_e": {"Cu": 0.91, "C": 0.52, "O": -1.14, "N": -0.48, "H": 0.06}, "charges_of_unlike_sites_e": {"Cu1": 1.16, "Cu2": 0.79, "C1": 1.04, "C2": 0.5, "C3": 0.03, "N1": -0.78, "N2": -0.8, "N3": -0.22, "N4": -0.1, "H1": 0.07, "H2": 0.06, "H3": 0.06, "H4": 0.02}, "mean_basin_volumes_Å3": {"Cu": 12.7, "C": 7.6, "O": 12.7, "N": 12.0, "H": 6.1}}, "structure": {"cell": {"a": 7.525, "b": 17.185, "c": 7.655, "beta": 110.91}, "sites": [["Cu", "2a", 0, 0, 0], ["Cu", "4h", 0, 0.2693, 0.5], ["C", "8j", 0.0242, 0.1389, 0.7694], ["C", "8j", 0.1899, 0.4324, 0.2334], ["C", "8j", 0.2349, 0.1385, 0.8351], ["O", "4i", 0.266, 0, 0.8504], ["N", "8j", 0.0846, 0.0853, 0.19], ["N", "8j", 0.0865, 0.1923, 0.3441], ["N", "8j", 0.2328, 0.3295, 0.6306], ["N", "8j", 0.2344, 0.3939, 0.7221], ["H", "8j", 0.0363, 0.4283, 0.2], ["H", "8j", 0.2054, 0.3598, 0.012], ["H", "8j", 0.2184, 0.3094, 0.2181], ["H", "8j", 0.2566, 0.4373, 0.3863]], "relaxed_in": "r²SCAN+rVV10", "starting_structure": "a measured one from the Crystallography Open Database"}, "ground_state": {"method": "r²SCAN+rVV10", "program": "our DFT code", "energy_above_hull_meV_per_atom": 281, "magnetic_order": "antiferromagnetic"}, "notes_on_the_results": {"notes": ["The basins leave out 4% of the cell, where the density is under 0.001 electrons per bohr³.", "The remaining notes are on the crystal's structure and ground state.", "The spins lie 7.5 Å or more apart and hardly couple, so they would be paramagnetic at all but the lowest temperatures."]}, "run_times": {"this_property": ["Our DFT code, r²SCAN+rVV10 single point with Bader charges (98 atoms, 60 k-points, spin-polarised): 3.4 min on 16 vCPUs (AMD EPYC)."]}}